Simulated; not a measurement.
{"series": "Te_S in monolayer WS₂", "what_changes": "the biaxial strain", "about": "These values are gathered from the members' own records, and the series may have further members that aren't given here. A pair of members is compared in the methods that have both. The methods disagree on it if two put it in opposite orders, each by more than any stated margin, and it's otherwise too close to tell if one is within that margin. Signs are counted likewise. A percentage is null where the mean size is within the margin. Agreement between methods doesn't show that they're right.", "quantities": [{"quantity": "the neutral defect's formation energy, with every element from its own phase, in eV", "methods_and_checks": ["Plane-wave DFT, of single defects or pairs in free-standing monolayers, in cells of 72 to 252 sites at Γ, with no spin–orbit coupling. Each charge's lowest shape and spin was searched for, and charged cells are corrected to a lone defect. HSE06, r²SCAN+rVV10 and rev-vdW-DF2 are relaxed on their own lattices. The screened hybrid, whose exact exchange follows the sheet's screening, is a single point on HSE06's structure. X_Y is X on a site of Y, v a vacancy, ad an adatom and i an interstitial. The levels missed their lab check, by about 15% of the gap against 12 that were measured on substrates, and ordered those no better than chance. HSE06's type of doping was right in 24 of 26 cases. No formation energy was checked against a measurement."], "members": [{"member": "-2%", "HSE06": 1.46, "r²SCAN+rVV10": 1.55, "rev-vdW-DF2": 1.51}, {"member": "0%", "HSE06": 1.28, "r²SCAN+rVV10": 1.37, "rev-vdW-DF2": 1.34}, {"member": "+2%", "HSE06": 1.09, "r²SCAN+rVV10": 1.19, "rev-vdW-DF2": 1.17}, {"member": "+4%", "HSE06": 0.9, "r²SCAN+rVV10": 1.0, "rev-vdW-DF2": 1.0}], "agreement": {"margin": 0.1, "all methods": {"on_each_member's_sign": {"agree": 4, "disagree": 0}, "on_each_pair's_order": {"agree": 6, "disagree": 0}}, "r²SCAN+rVV10 against HSE06": {"on_each_member's_sign": {"agree": 4, "disagree": 0}, "on_each_pair's_order": {"agree": 6, "disagree": 0}, "mean_difference": 0.095, "mean_absolute_difference_as_percent_of_the_mean_size": 8.0, "mean_absolute_difference_in_changes_between_members_as_percent_of_their_mean_size": 2.1}, "rev-vdW-DF2 against HSE06": {"on_each_member's_sign": {"agree": 4, "disagree": 0}, "on_each_pair's_order": {"agree": 6, "disagree": 0}, "mean_difference": 0.0725, "mean_absolute_difference_as_percent_of_the_mean_size": 6.1, "mean_absolute_difference_in_changes_between_members_as_percent_of_their_mean_size": 9.1}}}]}